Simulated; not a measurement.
{"series": "The hops that limit the travel of guests with a vacancy of Zn in zinc-blende ZnTe, at the charge -3", "what_changes": "the guest", "about": "These values are gathered from the members' own records, and the series may have further members that aren't given here. A pair of members is compared in the methods that have both. The methods disagree on it if two put it in opposite orders, each by more than any stated margin, and it's otherwise too close to tell if one is within that margin. Signs are counted likewise. A percentage is null where the mean size is within the margin. Agreement between methods doesn't show that they're right.", "quantities": [{"quantity": "the migration volume, in Å³", "methods_and_checks": ["Plane-wave PAW DFT, from supercells' stresses, with each method on its own lattice. This kind missed its check against measurements. The main methods missed five measured migration volumes, all small, by 93% of their mean size on average. Only one was in a host with a gap, germanium, where r²SCAN has the right sign but over twice the size. No saddle's anisotropy was checked. A migration volume can depend on the supercell's size, mostly in oxides and Ge. In r²SCAN a larger supercell changed 13 of 77 migration volumes by over 10% and 0.5 Å³, with a median of 19% among those. Ten of them were among the 32 in oxides, and two among the five in Ge."], "members": [{"member": "Cu on a site of Zn paired with a vacancy of Zn", "note": "The atom that moves most is Zn. The guest and the vacancy have formal charges of one sign, so the pair may not stay together.", "r²SCAN": 1.6, "HSE06": 2.3, "DD-r²SCAN": 2.0}, {"member": "Li on a site of Zn paired with a vacancy of Zn", "note": "The atom that moves most is Zn. The guest and the vacancy have formal charges of one sign, so the pair may not stay together.", "r²SCAN": -1.1, "HSE06": -1.2, "DD-r²SCAN": -1.1}], "agreement": {"margin": 0.7, "all methods": {"on_each_member's_sign": {"agree": 2, "disagree": 0}, "on_each_pair's_order": {"agree": 1, "disagree": 0}}, "HSE06 against r²SCAN": {"on_each_member's_sign": {"agree": 2, "disagree": 0}, "on_each_pair's_order": {"agree": 1, "disagree": 0}, "mean_difference": 0.3, "mean_absolute_difference_as_percent_of_the_mean_size": 29.6, "mean_absolute_difference_in_changes_between_members_as_percent_of_their_mean_size": 29.6}, "DD-r²SCAN against r²SCAN": {"on_each_member's_sign": {"agree": 2, "disagree": 0}, "on_each_pair's_order": {"agree": 1, "disagree": 0}, "mean_difference": 0.2, "mean_absolute_difference_as_percent_of_the_mean_size": 14.8, "mean_absolute_difference_in_changes_between_members_as_percent_of_their_mean_size": 14.8}}}]}